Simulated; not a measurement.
{"formula": "SrNi2Si", "space_group": "Pmmn", "property": "surface energy and work function", "of": {"face": "(0 0 1)", "termination": "Sr, with Ni2Si at 1.61 Å beneath it as cut"}, "method": {"name": "r²SCAN on a slab", "program": "dft", "known_error": "In our r²SCAN tests, work functions were 0.2 eV too low on average and up to 0.7 (37 faces of 16 crystals), and five elements' mean surface energies within 21% of measurement; compounds' are untested."}, "notes": ["The slab has no spin, so any moment that Ni would take up at the face is left out.", "The surface stress is rough: in our test on one face of a metal, it went from 0.8 to 1.9 N/m with the mesh and the thickness.", "The cut breaks 15.4 Sr–Ni (3.17 Å) and 15.4 Sr–Si (3.57 Å) bonds per nm², for the two new faces together.", "The slab is bare and stoichiometric. A learned potential (PET-OMat) chose its cut and starting positions, from which r²SCAN relaxed it. A reconstruction may have been missed, and no other thickness was tried."], "values": {"surface_energy_J_per_m2": 0.75, "work_function_eV": 2.05, "tensile_surface_stress_averaged_over_directions_N_per_m": 1.3, "outer_atoms_move_out_from_slab_middle_A": {"Sr": -0.13}}, "structure": {"origin_choice": 2, "cell": {"a": 3.994, "b": 6.483, "c": 5.671}, "sites": [["Sr", "2a", 0.25, 0.25, 0.1179], ["Ni", "4e", 0.25, 0.0645, 0.6009], ["Si", "2b", 0.25, 0.75, 0.4046]], "relaxed_in": "r²SCAN", "starting_structure": "a calculated one from the Open Quantum Materials Database", "slab": {"atoms": 24, "thickness_A": 17.0, "surface_cell": {"a": 3.99, "b": 6.48, "gamma": 90.0}}}, "ground_state": {"method": "r²SCAN", "program": "dft", "energy_above_hull_meV_per_atom": 0, "magnetic_order": "none"}, "run_times": {"this_property": ["The learned potential PET-OMat, first guess at the structure, which DFT may not use (8 atoms): 8 s on 4 vCPUs (AMD EPYC).", "The learned potential PET-OMat, screening and relaxations of candidate slabs, 3 runs (at most 112 atoms): from 48 s (1 face) to 2.3 min (13 faces) on 16 vCPUs (AMD EPYC), summing to 3.9 min.", "r²SCAN relaxation in a fixed cell, 3 runs (cell with vacuum): from 23 s (16 atoms, 70 k-points, 5 steps) to 39 s (24 atoms, 50 k-points, 4 steps) on 16 vCPUs (AMD EPYC), summing to 93 s.", "r²SCAN single point, 6 runs: from 15 s (8 atoms, 1,512 k-points) to 38 s (24 atoms, 98 k-points, cell with vacuum) on 16 vCPUs (AMD EPYC), summing to 2.5 min.", "Together these used 2.1 vCPU-hours.", "These runs were for 3 cuts of its faces together."]}}